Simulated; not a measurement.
{"material": "monolayer ZrNCl on 1T-TaS₂", "family": "contacts to monolayer semiconductors", "design": {"channel": "ZrNCl", "contact": "1T-TaS2", "face": null}, "system": "monolayer ZrNCl on 1T-TaS₂", "channel": "ZrNCl", "contact": "1T-TaS₂", "contact_structure": "1T", "contact_face": "(0001)", "method": "One unstrained sheet on a slab of the contact, relaxed in r²SCAN+rVV10 by our DFT code, with 0.1 eV of Gaussian smearing, from a structure that the learned potential PET-MAD had chosen and relaxed. The free sheet's HSE06 band edges, with spin–orbit shifts from r²SCAN in VASP, are placed by the electrostatic potential at the sheet's innermost atoms. The values are the cells' weighted mean.", "check_against_measurements": {"summary": "Against published spectra of 18 monolayers on clean conductors (such as those of Bruix et al.), hole barriers were 0.20 eV off (root mean square, and 0.64 at worst), and the change from one channel to another 0.13 eV off, while three monolayer transistors' electron barriers (Xing et al. and Liu et al.) were 0.16 to 0.63 eV under the calculated ones. The change from one contact to another is much less sure: in those spectra it was 0.23 eV off, no better than predicting no change (0.20), and in devices, mostly of thicker flakes that were calculated as one sheet, it was 0.34 eV off against 0.42, a gain that rests on one laboratory's series, with only 5 of 14 large calculated changes measured at half their size or more. One more measured contact gave no result, as its relaxation didn't settle. A later comparison, with one spectrum each of MoSSe, WSSe, PtTe₂, phosphorene, arsenene and PbI₂ (such as that of Sakano et al.), was worse: their hole barriers were 0.38 eV off (0.73 for phosphorene), and a change of channel 0.41 eV, against 0.73 for predicting none. Beyond those, only the dichalcogenides of Mo and W, PtSe₂, InSe and GaSe were compared. The other properties, the metallic compounds and most of the other contacts weren't.", "properties": {"electron barrier": {"bar": "missed, with an error of 0.23 eV in a change of contact in spectra, against 0.20 for predicting no change, though it met the bar in devices and, over all the spectra, for a change of channel", "least_change_taken_as_resolved": "0.45 eV"}, "hole barrier": {"bar": "missed, with an error of 0.23 eV in a change of contact in spectra, against 0.20 for predicting no change, though it met the bar in devices and, over all the spectra, for a change of channel", "least_change_taken_as_resolved": "0.45 eV"}}, "failed": {"a barrier's change between two contacts, against spectra": "an error in a change of 0.23 eV, against a bar of 0.40 and 0.20 for predicting no change, though it beat that against devices"}}, "limits": "This is an ideal, clean and static contact to an undoped sheet, unlike a metal that is evaporated straight onto one. The free sheet's edges are moved rigidly, which leaves out the contact's screening of the gap and the mixing of their states. Barriers read from transistors can be far lower. Only pure Fe, Co and Ni have spin, and no charge density wave is looked for, though a contact's free top layer can relax into one. The sheet can shift one thin slab's work function by up to about 0.3 eV.", "definitions": "The electron barrier is the sheet's conduction edge less the Fermi level, and the hole barrier the Fermi level less its valence edge. The spacing is between the two facing planes of atoms. The work of separation parts the two without letting either relax.", "free_sheet": {"structure": "β", "lattice_A": [3.604, 3.604], "ionisation_energy_eV": 7.379, "electron_affinity_eV": 4.498}, "values": {"electron_barrier_eV": 0.667, "hole_barrier_eV": 2.214, "work_function_of_slab_underside_eV": 5.204, "vacuum_level_change_on_adding_sheet_eV": -0.022, "rigid_work_of_separation_J_per_m2": 0.24, "spacing_between_outer_planes_A": 3.283}, "cells": [{"contact_thickness": "2 layers", "contact_strains": [0.041, -0.0363], "area_A2": 157.45, "weight": 1, "values": {"electron_barrier_eV": 0.667, "hole_barrier_eV": 2.214, "work_function_of_slab_underside_eV": 5.204, "vacuum_level_change_on_adding_sheet_eV": -0.022, "rigid_work_of_separation_J_per_m2": 0.24, "spacing_between_outer_planes_A": 3.283}, "largest_force_eV_per_A": 0.039, "structure_from_learned_potential": {"cell_A": [[-10.811, -6.242, 0.0], [3.604, -12.483, 0.0], [0.0, 0.0, 32.851]], "symbols": ["Zr", "Zr", "N", "N", "Cl", "Cl", "Zr", "Zr", "N", "N", "Cl", "Cl", "Zr", "Zr", "N", "N", "Cl", "Cl", "Zr", "Zr", "N", "N", "Cl", "Cl", "Zr", "Zr", "N", "N", "Cl", "Cl", "Zr", "Zr", "N", "N", "Cl", "Cl", "Zr", "Zr", "N", "N", "Cl", "Cl", "Zr", "Zr", "N", "N", "Cl", "Cl", "Zr", "Zr", "N", "N", "Cl", "Cl", "Zr", "Zr", "N", "N", "Cl", "Cl", "Zr", "Zr", "N", "N", "Cl", "Cl", "Zr", "Zr", "N", "N", "Cl", "Cl", "Zr", "Zr", "N", "N", "Cl", "Cl", "Zr", "Zr", "N", "N", "Cl", "Cl", "S", "S", "S", "S", "S", "S", "S", "S", "S", "S", "S", "S", "S", "S", "S", "S", "Ta", "Ta", "Ta", "Ta", "Ta", "Ta", "Ta", "Ta", "Ta", "Ta", "Ta", "Ta", "Ta", "Ta", "Ta", "Ta", "S", "S", "S", "S", "S", "S", "S", "S", "S", "S", "S", "S", "S", "S", "S", "S", "S", "S", "S", "S", "S", "S", "S", "S", "S", "S", "S", "S", "S", "S", "S", "S", "Ta", "Ta", "Ta", "Ta", "Ta", "Ta", "Ta", "Ta", "Ta", "Ta", "Ta", "Ta", "Ta", "Ta", "Ta", "Ta", "S", "S", "S", "S", "S", "S", "S", "S", "S", "S", "S", "S", "S", "S", "S", "S"], "positions_A": [[-7.131, -22.743, 24.048], [-5.329, -21.706, 21.427], [-7.131, -22.743, 21.875], [-5.328, -21.707, 23.592], [-7.134, -20.664, 25.849], [-7.136, -20.663, 19.612], [-8.934, -19.623, 24.044], [-7.133, -18.586, 21.422], [-8.935, -19.624, 21.87], [-7.131, -18.586, 23.589], [-8.936, -17.545, 25.848], [-8.932, -17.542, 19.609], [-10.733, -16.503, 24.045], [-8.933, -15.462, 21.424], [-10.732, -16.504, 21.871], [-8.932, -15.464, 23.59], [-10.735, -14.423, 25.849], [-10.724, -14.414, 19.616], [-5.329, -19.625, 24.046], [-3.528, -18.587, 21.426], [-5.33, -19.627, 21.873], [-3.527, -18.588, 23.59], [-5.332, -17.546, 25.849], [-5.332, -17.554, 19.613], [-7.131, -16.504, 24.046], [-5.331, -15.465, 21.425], [-7.131, -16.506, 21.872], [-5.33, -15.466, 23.591], [-7.133, -14.426, 25.85], [-7.132, -14.42, 19.619], [-8.931, -13.382, 24.048], [-7.13, -12.342, 21.429], [-8.931, -13.381, 21.876], [-7.129, -12.344, 23.594], [-8.934, -11.302, 25.851], [-8.93, -11.292, 19.624], [-1.723, -19.625, 24.047], [0.076, -18.584, 21.426], [-1.723, -19.628, 21.875], [0.078, -18.585, 23.59], [-1.728, -17.545, 25.848], [-1.73, -17.55, 19.623], [-3.528, -16.505, 24.046], [-1.729, -15.464, 21.425], [-3.53, -16.507, 21.874], [-1.727, -15.465, 23.59], [-3.53, -14.425, 25.849], [-3.538, -14.429, 19.618], [-5.328, -13.384, 24.048], [-3.529, -12.343, 21.426], [-5.329, -13.385, 21.876], [-3.527, -12.344, 23.592], [-5.33, -11.304, 25.851], [-5.324, -11.305, 19.621], [-7.129, -10.262, 24.05], [-5.327, -9.224, 21.428], [-7.128, -10.263, 21.878], [-5.326, -9.224, 23.593], [-7.132, -8.182, 25.85], [-7.126, -8.189, 19.619], [0.076, -16.502, 24.046], [1.876, -15.463, 21.424], [0.075, -16.503, 21.873], [1.877, -15.463, 23.59], [0.073, -14.423, 25.848], [0.064, -14.419, 19.614], [-1.725, -13.382, 24.046], [0.073, -12.342, 21.422], [-1.727, -13.384, 21.872], [0.075, -12.343, 23.588], [-1.726, -11.303, 25.849], [-1.722, -11.301, 19.611], [-3.524, -10.262, 24.048], [-1.724, -9.221, 21.424], [-3.523, -10.264, 21.875], [-1.723, -9.222, 23.59], [-3.527, -8.181, 25.849], [-3.517, -8.184, 19.621], [-1.723, -7.14, 24.046], [0.077, -6.098, 21.427], [-1.722, -7.14, 21.874], [0.078, -6.1, 23.592], [-1.728, -5.06, 25.849], [-1.726, -5.052, 19.621], [-7.548, -7.136, 16.23], [-5.091, -4.76, 16.135], [-2.617, -2.401, 16.192], [-0.1, -0.065, 16.296], [-6.667, -10.259, 16.351], [-4.157, -7.905, 16.166], [-1.652, -5.524, 16.137], [0.816, -3.205, 16.249], [-5.775, -13.342, 16.354], [-3.283, -11.011, 16.257], [-0.728, -8.659, 16.172], [1.732, -6.335, 16.303], [-4.858, -16.452, 16.225], [-2.42, -14.109, 16.226], [0.123, -11.794, 16.228], [2.597, -9.443, 16.305], [-6.154, -8.575, 14.723], [-3.584, -6.057, 14.7], [-1.047, -3.506, 14.741], [-9.542, -7.563, 14.734], [-5.286, -11.538, 14.757], [-2.614, -9.268, 14.738], [-0.014, -6.778, 14.728], [-8.473, -10.77, 14.74], [-4.462, -14.521, 14.732], [-1.804, -12.257, 14.726], [0.848, -10.036, 14.73], [-7.599, -13.864, 14.748], [-7.164, -5.329, 14.717], [-4.59, -2.803, 14.695], [1.679, -13.001, 14.715], [-6.85, -16.953, 14.721], [-5.555, -6.572, 13.287], [-3.044, -4.161, 13.27], [-0.541, -1.814, 13.13], [-8.943, -5.757, 13.175], [-4.594, -9.688, 13.256], [-2.095, -7.326, 13.269], [0.352, -4.941, 13.236], [-8.021, -8.887, 13.228], [-3.734, -12.768, 13.244], [-1.175, -10.447, 13.208], [1.269, -8.116, 13.215], [-7.102, -12.024, 13.186], [-2.883, -15.9, 13.276], [-0.321, -13.532, 13.207], [2.17, -11.216, 13.108], [-6.209, -15.13, 13.178], [-7.432, -7.022, 10.024], [-4.955, -4.681, 10.024], [-2.478, -2.341, 10.024], [0.0, 0.0, 10.024], [-6.532, -10.143, 10.024], [-4.054, -7.802, 10.024], [-1.577, -5.462, 10.024], [0.901, -3.121, 10.024], [-5.631, -13.264, 10.024], [-3.153, -10.923, 10.024], [-0.676, -8.582, 10.024], [1.802, -6.242, 10.024], [-4.73, -16.384, 10.024], [-2.252, -14.044, 10.024], [0.225, -11.703, 10.024], [2.703, -9.363, 10.024], [-6.006, -8.322, 8.515], [-3.529, -5.982, 8.515], [-1.051, -3.641, 8.515], [-9.384, -7.542, 8.515], [-5.105, -11.443, 8.515], [-2.628, -9.102, 8.515], [-0.15, -6.762, 8.515], [-8.484, -10.663, 8.515], [-4.204, -14.564, 8.515], [-1.727, -12.223, 8.515], [0.751, -9.883, 8.515], [-7.583, -13.784, 8.515], [-6.907, -5.201, 8.515], [-4.43, -2.861, 8.515], [1.652, -13.004, 8.515], [-6.682, -16.905, 8.515], [-5.48, -6.502, 7.0], [-3.003, -4.161, 7.0], [-0.526, -1.82, 7.0], [-8.859, -5.722, 7.0], [-4.58, -9.623, 7.0], [-2.102, -7.282, 7.0], [0.375, -4.941, 7.0], [-7.958, -8.842, 7.0], [-3.679, -12.744, 7.0], [-1.201, -10.403, 7.0], [1.276, -8.062, 7.0], [-7.057, -11.963, 7.0], [-2.778, -15.864, 7.0], [-0.3, -13.524, 7.0], [2.177, -11.183, 7.0], [-6.156, -15.084, 7.0]]}, "structure_after_dft": {"cell_A": [[-10.811, -6.242, 0.0], [3.604, -12.483, 0.0], [0.0, 0.0, 32.851]], "symbols": ["Zr", "Zr", "N", "N", "Cl", "Cl", "Zr", "Zr", "N", "N", "Cl", "Cl", "Zr", "Zr", "N", "N", "Cl", "Cl", "Zr", "Zr", "N", "N", "Cl", "Cl", "Zr", "Zr", "N", "N", "Cl", "Cl", "Zr", "Zr", "N", "N", "Cl", "Cl", "Zr", "Zr", "N", "N", "Cl", "Cl", "Zr", "Zr", "N", "N", "Cl", "Cl", "Zr", "Zr", "N", "N", "Cl", "Cl", "Zr", "Zr", "N", "N", "Cl", "Cl", "Zr", "Zr", "N", "N", "Cl", "Cl", "Zr", "Zr", "N", "N", "Cl", "Cl", "Zr", "Zr", "N", "N", "Cl", "Cl", "Zr", "Zr", "N", "N", "Cl", "Cl", "S", "S", "S", "S", "S", "S", "S", "S", "S", "S", "S", "S", "S", "S", "S", "S", "Ta", "Ta", "Ta", "Ta", "Ta", "Ta", "Ta", "Ta", "Ta", "Ta", "Ta", "Ta", "Ta", "Ta", "Ta", "Ta", "S", "S", "S", "S", "S", "S", "S", "S", "S", "S", "S", "S", "S", "S", "S", "S", "S", "S", "S", "S", "S", "S", "S", "S", "S", "S", "S", "S", "S", "S", "S", "S", "Ta", "Ta", "Ta", "Ta", "Ta", "Ta", "Ta", "Ta", "Ta", "Ta", "Ta", "Ta", "Ta", "Ta", "Ta", "Ta", "S", "S", "S", "S", "S", "S", "S", "S", "S", "S", "S", "S", "S", "S", "S", "S"], "positions_A": [[-7.162, -22.747, 23.939], [-5.36, -21.71, 21.315], [-7.163, -22.746, 21.772], [-5.36, -21.71, 23.484], [-7.163, -20.668, 25.741], [-7.17, -20.667, 19.512], [-8.967, -19.627, 23.937], [-7.165, -18.59, 21.314], [-8.969, -19.627, 21.769], [-7.164, -18.59, 23.482], [-8.966, -17.547, 25.74], [-8.968, -17.551, 19.508], [-10.766, -16.506, 23.936], [-8.965, -15.466, 21.313], [-10.766, -16.506, 21.767], [-8.965, -15.466, 23.482], [-10.766, -14.426, 25.741], [-10.757, -14.417, 19.514], [-5.362, -19.63, 23.937], [-3.56, -18.591, 21.316], [-5.362, -19.631, 21.768], [-3.559, -18.591, 23.483], [-5.363, -17.549, 25.74], [-5.368, -17.563, 19.512], [-7.165, -16.509, 23.936], [-5.364, -15.469, 21.316], [-7.166, -16.51, 21.767], [-5.364, -15.469, 23.483], [-7.164, -14.428, 25.741], [-7.168, -14.428, 19.512], [-8.964, -13.386, 23.938], [-7.162, -12.345, 21.315], [-8.963, -13.384, 21.77], [-7.163, -12.345, 23.484], [-8.964, -11.306, 25.742], [-8.963, -11.293, 19.512], [-1.757, -19.63, 23.938], [0.045, -18.587, 21.319], [-1.756, -19.63, 21.77], [0.045, -18.588, 23.485], [-1.759, -17.548, 25.741], [-1.762, -17.553, 19.519], [-3.562, -16.509, 23.938], [-1.762, -15.468, 21.318], [-3.564, -16.511, 21.77], [-1.762, -15.467, 23.484], [-3.562, -14.428, 25.742], [-3.577, -14.435, 19.518], [-5.363, -13.387, 23.938], [-3.562, -12.347, 21.316], [-5.364, -13.388, 21.771], [-3.562, -12.346, 23.484], [-5.361, -11.306, 25.742], [-5.355, -11.31, 19.51], [-7.162, -10.266, 23.938], [-5.359, -9.227, 21.316], [-7.16, -10.266, 21.77], [-5.359, -9.226, 23.484], [-7.162, -8.185, 25.742], [-7.157, -8.192, 19.508], [0.042, -16.506, 23.939], [1.844, -15.466, 21.318], [0.041, -16.506, 21.772], [1.844, -15.466, 23.485], [0.042, -14.426, 25.741], [0.026, -14.42, 19.522], [-1.761, -13.386, 23.938], [0.041, -12.346, 21.314], [-1.763, -13.386, 21.77], [0.041, -12.346, 23.483], [-1.758, -11.305, 25.741], [-1.756, -11.306, 19.508], [-3.558, -10.266, 23.938], [-1.756, -9.224, 21.316], [-3.557, -10.267, 21.77], [-1.756, -9.224, 23.484], [-3.558, -8.185, 25.742], [-3.543, -8.187, 19.523], [-1.756, -7.144, 23.939], [0.046, -6.101, 21.318], [-1.754, -7.142, 21.771], [0.046, -6.102, 23.485], [-1.758, -5.063, 25.742], [-1.759, -5.052, 19.522], [-7.558, -7.082, 16.107], [-5.102, -4.778, 16.079], [-2.73, -2.477, 16.267], [-0.199, -0.128, 16.293], [-6.7, -10.282, 16.289], [-4.234, -7.977, 16.192], [-1.791, -5.584, 16.132], [0.699, -3.191, 16.186], [-5.848, -13.405, 16.314], [-3.351, -11.043, 16.268], [-0.783, -8.7, 16.154], [1.705, -6.356, 16.24], [-4.922, -16.442, 16.266], [-2.465, -14.098, 16.289], [0.039, -11.876, 16.307], [2.509, -9.553, 16.322], [-6.186, -8.597, 14.666], [-3.793, -6.305, 14.601], [-1.337, -3.594, 14.672], [-9.555, -7.447, 14.726], [-5.208, -11.699, 14.731], [-2.597, -9.333, 14.742], [-0.122, -6.65, 14.792], [-8.572, -10.603, 14.766], [-4.331, -14.552, 14.723], [-1.826, -12.245, 14.732], [0.733, -10.216, 14.737], [-7.624, -14.128, 14.745], [-7.122, -5.043, 14.714], [-4.671, -2.717, 14.71], [1.494, -13.149, 14.717], [-6.823, -17.069, 14.732], [-5.657, -6.584, 13.198], [-3.16, -4.226, 13.264], [-0.585, -1.869, 13.176], [-8.902, -5.751, 13.151], [-4.649, -9.746, 13.237], [-2.144, -7.368, 13.242], [0.294, -4.953, 13.214], [-8.071, -8.886, 13.169], [-3.74, -12.787, 13.168], [-1.195, -10.468, 13.162], [1.187, -8.165, 13.332], [-7.189, -12.09, 13.333], [-2.857, -15.851, 13.141], [-0.375, -13.536, 13.152], [2.144, -11.307, 13.159], [-6.211, -15.195, 13.186], [-7.432, -7.022, 10.254], [-4.955, -4.681, 10.254], [-2.478, -2.341, 10.254], [0.0, 0.0, 10.254], [-6.532, -10.143, 10.254], [-4.054, -7.802, 10.254], [-1.577, -5.462, 10.254], [0.901, -3.121, 10.254], [-5.631, -13.264, 10.254], [-3.153, -10.923, 10.254], [-0.676, -8.582, 10.254], [1.802, -6.242, 10.254], [-4.73, -16.384, 10.254], [-2.252, -14.044, 10.254], [0.225, -11.703, 10.254], [2.703, -9.363, 10.254], [-6.006, -8.322, 8.738], [-3.529, -5.982, 8.738], [-1.051, -3.641, 8.738], [-9.384, -7.542, 8.738], [-5.105, -11.443, 8.738], [-2.628, -9.102, 8.738], [-0.15, -6.762, 8.738], [-8.484, -10.663, 8.738], [-4.204, -14.564, 8.738], [-1.727, -12.223, 8.738], [0.751, -9.883, 8.738], [-7.583, -13.784, 8.738], [-6.907, -5.201, 8.738], [-4.43, -2.861, 8.738], [1.652, -13.004, 8.738], [-6.682, -16.905, 8.738], [-5.48, -6.502, 7.218], [-3.003, -4.161, 7.218], [-0.526, -1.82, 7.218], [-8.859, -5.722, 7.218], [-4.58, -9.623, 7.218], [-2.102, -7.282, 7.218], [0.375, -4.941, 7.218], [-7.958, -8.842, 7.218], [-3.679, -12.744, 7.218], [-1.201, -10.403, 7.218], [1.276, -8.062, 7.218], [-7.057, -11.963, 7.218], [-2.778, -15.864, 7.218], [-0.3, -13.524, 7.218], [2.177, -11.183, 7.218], [-6.156, -15.084, 7.218]]}}], "notes_on_the_results": {"notes": ["the contact's top layer has distorted, by up to 0.29 Å, as in a charge density wave that fits this cell or by the sheet's pull, while the slab's bottom was held flat, so the barriers and the step in the vacuum level include any change that this makes in the contact"]}, "run_times": ["starting structure from the learned potential PET-MAD (180 atoms): 135 s on 16 vCPUs (AMD EPYC).", "r²SCAN+rVV10 relaxation in our DFT code (180 atoms): 4,399 s on 60 vCPUs (AMD EPYC).", "r²SCAN+rVV10 single point in our DFT code (180 atoms): 249 s on 60 vCPUs (AMD EPYC).", "r²SCAN+rVV10 single points on the whole and its two parts in our DFT code (180 atoms): 248 s on 60 vCPUs (AMD EPYC)."]}